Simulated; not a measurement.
{"formula": "ZrBi", "space_group": "Cmcm", "property": "Bader charges", "method": {"name": "r²SCAN, with Bader's analysis of the density", "program": "our DFT code", "known_error": "In our tests on over 100 crystals, our DFT code's and VASP's mean charges of an element differed by 0.01 e in the median, and by about 0.3 e at most, in perchlorates, where our DFT code's match a calculation with all the electrons."}, "notes": ["Sites are numbered by element in the order of the structure's list, and are given only where an element's atoms differ by 0.05 e or more.", "A Bader charge is not an oxidation state: in a salt it's usually smaller, and in an alloy it also counts how the atoms share the space.", "Our own script averages the atoms' charges, and gives any maximum of the density on a bond between two like atoms of a non-metal or metalloid to those atoms.", "Electrons between the atoms, as in an electride, count as an atom's unless the density has a maximum there.", "The values leave out spin–orbit coupling."], "structure": {"cell": {"a": 3.883, "b": 10.844, "c": 14.461}, "sites": [["Zr", "4c", 0, 0.1122, 0.25], ["Zr", "8f", 0, 0.4287, 0.109], ["Bi", "4c", 0, 0.8261, 0.25], ["Bi", "8f", 0, 0.141, 0.0499]], "relaxed_in": "r²SCAN", "starting_structure": "a measured one from the Crystallography Open Database"}, "values": {"mean_charges_e": {"Zr": 1.14, "Bi": -1.14}, "charges_of_unlike_sites_e": {"Zr1": 1.07, "Zr2": 1.18, "Bi1": -1.38, "Bi2": -1.02}, "mean_basin_volumes_Å3": {"Zr": 18.5, "Bi": 32.3}}, "ground_state": {"method": "r²SCAN", "program": "our DFT code", "energy_above_hull_meV_per_atom": 0, "magnetic_order": "none"}, "run_times": {"this_property": ["Our DFT code, r²SCAN single point with Bader charges (12 atoms, 300 k-points): 10 s on 16 vCPUs (AMD EPYC)."]}}